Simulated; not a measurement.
{"formula": "TiRu7O16", "space_group": "Immm", "property": "barrier to an atom's migration", "of": {"atom": "O", "mechanism": "vacancy", "path": "the easiest that leads in all three directions"}, "method": {"name": "r²SCAN in a supercell, on paths from nudged elastic bands in the learned potential PET-OMat", "program": "The DFT code, with UPET 0.3.1 and ASE 3.30 for the paths"}, "notes": ["The barrier is the least energy, above the lowest form of one isolated vacancy, at which the hops that were found join into one network in three directions. The energy to make the vacancy, its binding to other defects, and zero-point motion are left out.", "The supercell has 96 atoms and repeats every 9.1 Å, with the crystal's lattice held. The vacancy is neutral, since the crystal comes out as a metal. If the real one has a gap, its vacancy may be charged, and have another barrier.", "The potential's own figures and the size corrections come from structures that the learned potential PET-OMat relaxed and DFT didn't. The potential was trained on PBE.", "Each energy has its own size correction, for the strain between the defect and its periodic copies, which the potential finds in a cell of 288 atoms.", "PET-OMat takes no spins as input, and learned mostly from parallel ones.", "An element's sites are numbered in the order in which the structure lists them.", "The search follows a limited number of forms and hops, and can miss a lower path.", "Fixed settings of the search for hops, unless a run says otherwise: BFGS relaxes the defect's forms to 0.015 eV/Å or for 150 steps, whichever comes first. Each hop is first relaxed halfway along, in up to 5 of the roomiest ways past the atoms in between. Only hops that may bear on a barrier, and a few more, get a band, by one of those ways. Another way gets one only if its middle lies below that band's top, so a lower way can be missed. A band starts with 5 to 9 images between its ends, and has springs of 1 eV/Å² and the improved tangent. FIRE moves it to 0.3 eV/Å or for 25 steps, and then, with its top image climbing and looser limits for the others, to 0.04 eV/Å or for 80 steps. A band that passes a resting place is split there. A top image that hasn't settled is then moved on its own, by BFGS. A hop is given up if its ends relax to other places, if over 0.12 eV/Å is left on its top image, or if an atom jumps over 2.2 Å between images. In a larger cell BFGS relaxes each form and saddle to 0.01 eV/Å or for 110 steps, with a saddle kept from moving along its band. Any band still running 120 minutes into the search is stopped, and so is any relaxation at 180 minutes.", "Fixed settings of DFT's correction of a hop: it takes up to 10 quasi-Newton steps, which start from the potential's force constants and move no atom over 0.2 Å. They end once the next is predicted to change the energy by under 0.02 eV, or 0.06 after the last that is allowed, and that change is added. A saddle whose first forces reach 0.15 eV/Å (rms) is also tested by a step off it, if any step is left.", "The remaining notes are on the crystal's structure and ground state.", "Without a U, r²SCAN can turn an insulating oxide or halide with moments into a metal.", "r²SCAN can give a metal moments that are too large, or that the real one lacks, and can choose the wrong order."], "caution": "Some of these results are doubtful; see the notes after them.", "values": {"barrier_in_all_three_directions_eV": 1.83, "hops_calculated_in_DFT": [{"between": "O1 and O3", "length_Å": 2.78, "saddle_above_the_lowest_form_eV": 1.58}, {"between": "O5 and O4", "length_Å": 2.8, "saddle_above_the_lowest_form_eV": 1.72}, {"between": "O5 and O4", "length_Å": 2.79, "saddle_above_the_lowest_form_eV": 1.83}, {"between": "O5 and O3", "length_Å": 2.78, "saddle_above_the_lowest_form_eV": 2.02}, {"between": "O5 and O3", "length_Å": 2.77, "saddle_above_the_lowest_form_eV": 2.08}], "neighbours_of_the_moving_atom": {"at_the_limiting_saddle": "2 Ru at 1.82 to 2.12 Å and 5 O at 2.49 to 2.70 Å", "nearest_other_atom_there": "Ru at 2.51 Å", "nearest_Ru_there_had_they_not_moved": "1.71 to 2.36 Å", "nearest_Ru_when_it_is_on_its_lattice_site": "2 at 1.94 to 2.00 Å"}, "size_correction_in_the_barrier_eV": -0.02, "by_the_learned_potential_alone": {"barrier_in_all_three_directions_eV": 1.78, "energies_along_the_limiting_hop_without_size_correction_eV": [0.21, 0.72, 1.52, 1.8, 1.52, 0.73, 0.23], "limiting_hop_bows_by_Å": 0.4}}, "structure": {"cell": {"a": 6.401, "b": 6.406, "c": 12.325}, "sites": [["Ti", "2a", 0, 0, 0], ["Ru", "2c", 0.5, 0.5, 0], ["Ru", "4i", 0, 0, 0.2483], ["Ru", "4j", 0.5, 0, 0.126], ["Ru", "4j", 0.5, 0, 0.3744], ["O", "4e", 0.3061, 0, 0], ["O", "4f", 0.1958, 0.5, 0], ["O", "8l", 0, 0.1962, 0.374], ["O", "8l", 0, 0.1973, 0.1222], ["O", "8m", 0.3018, 0, 0.2499]], "relaxed_in": "r²SCAN", "starting_structure": "an ordered model of a disordered alloy, made by putting other elements into a structure from the Materials Project or the Crystallography Open Database and relaxing it with the learned potential PET-OMat"}, "ground_state": {"method": "r²SCAN", "program": "dft", "energy_above_hull_meV_per_atom": 22, "magnetic_order": "ferrimagnetic"}, "notes_on_the_results": {"notes": ["As the potential relaxes it, without DFT, the vacancy is lowest at O1. It is 0.15 eV higher at O2, 0.19 eV higher at O5, 0.20 eV higher at O3 and 0.22 eV higher at O4.", "The path also needs 1 other kind of hop, with a lower saddle, which this calculation left to the potential.", "The supercell's net moment is 9.2 μB with the vacancy at rest, and 7.9 at the saddle. Each was started from one pattern of spins, and other states of the spins or orbitals, which weren't searched, could shift the barrier.", "On the potential's vacancy and saddle, r²SCAN found forces of 0.17 eV/Å (rms). Relaxing them in r²SCAN moved atoms by up to 0.10 Å. That took 1 step for the vacancy and 2 steps for the saddle.", "Of 31 candidate hops, the potential has a finished band for 16. With no correction for the cell's size, it has the limiting hop's top at 1.80 eV. The lowest hops that this calculation left to the potential are one from O1 to O1, of 2.48 Å along a, with its top at 1.19 eV; one from O4 to O4, of 2.53 Å along b, at 1.38 eV; one from O1 to O4, of 2.78 Å, at 1.38 eV. Those with no finished band include one from O3 to O3, of 3.10 Å along c, whose roughly relaxed middle lies at 2.74 eV.", "The easiest path, which crosses the crystal along a, takes 1.47 eV, by a calculation that rests partly on structures which only the potential relaxed.", "In the supercell the potential has 1.38 eV for the saddle that limits its own easiest path, and on the same structures, with no atom moved, a second potential, MACE-MPA-0, has 1.38 eV.", "The remaining notes are on the crystal's structure and ground state.", "The ground state leaves out spin–orbit coupling, which is strong on Ru, and can change or remove the moments, and with them the order and any gap."]}, "run_times": {"this_property": ["The learned potential PET-OMat, relaxations and nudged elastic bands for a vacancy's hops, then single points of the smaller cell in MACE-MPA-0 (95 atoms, at least 16 paths, minima and saddles relaxed again with 287 atoms): 9.6 min on 16 vCPUs (AMD EPYC).", "The learned potential PET-OMat, finite-difference Hessian to precondition DFT's steps, 6 runs (95 atoms): 64 to 93 s each on 4 vCPUs (AMD EPYC), summing to 7.4 min.", "r²SCAN single point, 2 runs (95 atoms, 72 k-points, spin-polarised): 3.9 to 4.4 min each on 16 vCPUs (AMD EPYC).", "r²SCAN single point, 25 runs (95 atoms, 72 k-points, spin-polarised): 5.2 to 7.2 min each on 32 vCPUs (AMD EPYC), summing to 2.5 h.", "Together these used 84 vCPU-hours."]}}